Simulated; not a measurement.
{"formula": "C16H16Cl2N2O3", "space_group": "P-1", "property": "effective masses", "method": {"name": "r²SCAN+rVV10 without spin–orbit coupling or phonons, as the bare bands' conductivity masses, averaged over each edge's carriers at 300 K", "program": "The DFT code and BoltzTraP2 26.3.1"}, "notes": ["A carrier's mass is the harmonic mean over directions.", "The distance to the next band is the least at one k-point, among the states within 0.1 eV of the edge.", "A density-of-states mass gives the effective density of states at 300 K, and can lie under the conductivity mass where a band isn't parabolic.", "Values are capped at 50 mₑ. A heavier mass is only rough, and the interpolation's noise can make it far too light.", "Coordinates of k are in the reciprocal axes of the conventional cell.", "The remaining notes are on the crystal's structure and ground state.", "In a crystal of molecules, the gap in r²SCAN+rVV10 was typically 35 to 45% narrower than by G₀W₀ in our tests."], "values": {"electron_mass_mₑ": "over 50", "electron_masses_by_direction_mₑ": {"at 7° from b": 25, "at 27° from [1−11]": "over 50", "at 19° from [11−1]": "over 50"}, "electron_density_of_states_mass_mₑ": 13, "effective_density_of_conduction_states_at_300_K_per_cm3": 1.2e+21, "conduction_bottom_at": "zone-boundary point k = (0.5, 0.5, 0.5)", "distance_to_the_next_conduction_band_eV": 0.0, "hole_mass_mₑ": 24, "hole_masses_by_direction_mₑ": {"at 2° from a": 12, "at 10° from the normal to the ac plane": 39, "at 7° from the normal to the ab plane": "over 50"}, "hole_density_of_states_mass_mₑ": 9.2, "effective_density_of_valence_states_at_300_K_per_cm3": 7e+20, "valence_top_at": "zone-boundary point k = (0, 0.5, 0)", "distance_to_the_next_valence_band_eV": 0.03}, "structure": {"cell": {"a": 6.638, "b": 8.614, "c": 14.325, "alpha": 72.71, "beta": 81.44, "gamma": 82.29}, "sites": [["C", "2i", 0.0127, 0.1856, 0.3798], ["C", "2i", 0.0352, 0.1709, 0.2064], ["C", "2i", 0.04, 0.8726, 0.8668], ["C", "2i", 0.0563, 0.3749, 0.8394], ["C", "2i", 0.067, 0.8559, 0.698], ["C", "2i", 0.0769, 0.7144, 0.3121], ["C", "2i", 0.1125, 0.3474, 0.6751], ["C", "2i", 0.1331, 0.6881, 0.1466], ["C", "2i", 0.1801, 0.3911, 0.75], ["C", "2i", 0.1614, 0.7586, 0.3893], ["C", "2i", 0.1982, 0.732, 0.2212], ["C", "2i", 0.2213, 0.9462, 0.843], ["C", "2i", 0.251, 0.9295, 0.6784], ["C", "2i", 0.2988, 0.4773, 0.9063], ["C", "2i", 0.3283, 0.9756, 0.7493], ["C", "2i", 0.4428, 0.3726, 0.4064], ["H", "2i", 0.0411, 0.1515, 0.0598], ["H", "2i", 0.1246, 0.2354, 0.5243], ["H", "2i", 0.1746, 0.203, 0.3717], ["H", "2i", 0.2121, 0.3613, 0.6064], ["H", "2i", 0.2249, 0.7031, 0.0759], ["H", "2i", 0.3289, 0.4358, 0.7384], ["H", "2i", 0.3132, 0.5865, 0.8435], ["H", "2i", 0.3032, 0.5083, 0.9741], ["H", "2i", 0.3306, 0.9528, 0.6045], ["H", "2i", 0.301, 0.4269, 0.3748], ["H", "2i", 0.3443, 0.7816, 0.2106], ["H", "2i", 0.4234, 0.3839, 0.8977], ["H", "2i", 0.467, 0.0366, 0.7314], ["H", "2i", 0.4475, 0.6632, 0.6503], ["H", "2i", 0.5106, 0.2113, 0.5288], ["H", "2i", 0.5046, 0.4655, 0.4291], ["O", "2i", 0.1055, 0.4161, 0.9164], ["O", "2i", 0.3433, 0.7845, 0.3802], ["O", "2i", 0.3981, 0.2348, 0.4874], ["N", "2i", 0.0316, 0.7674, 0.4715], ["N", "2i", 0.1103, 0.8025, 0.5438], ["Cl", "2i", 0.2617, 0.2644, 0.1752], ["Cl", "2i", 0.3187, 1.0038, 0.9324]], "relaxed_in": "r²SCAN+rVV10", "starting_structure": "a measured one from the Crystallography Open Database"}, "ground_state": {"method": "r²SCAN+rVV10", "program": "dft", "energy_above_hull_meV_per_atom": 301, "magnetic_order": "none"}, "notes_on_the_results": {"notes": ["Electrons, whose edge lies at the zone-boundary point k = (0.5, 0.5, 0.5): 25.1 mₑ at 7° from b, 96 at 27° from [1−11] and 140 at 19° from [11−1], with a harmonic mean of 52. Their density-of-states mass, with all bands and valleys, is 12.9 mₑ. At the edge's own wavevector, the next band lies 0.09 eV higher. Among the states within 0.1 eV of the edge, that vertical distance falls to zero.", "Holes, whose edge lies at the zone-boundary point k = (0, 0.5, 0): 12.3 mₑ at 2° from a, 39.2 at 10° from the normal to the ac plane and 51 at 7° from the normal to the ab plane, with a harmonic mean of 23.7. Their density-of-states mass, with all bands and valleys, is 9.24 mₑ. At the edge's own wavevector, the next band lies 0.10 eV lower. Among the states within 0.1 eV of the edge, that vertical distance falls to about 0.03 eV.", "The remaining notes are on the crystal's structure and ground state.", "Its volume ends 8% smaller than in the measured structure from which it began. The calculation leaves out thermal and zero-point expansion."], "on_the_method": {"known_error": "We have no test on crystals of molecules or on bands as narrow as its electrons' and holes', whose masses depend strongly on the functional, and whose real carriers often hop as small polarons."}}, "run_times": {"this_property": ["r²SCAN+rVV10 single point with band energies, 4 runs (78 atoms, 18 k-points): from 31 s (bands at 43 k-points) to 2.0 min (bands at 320 k-points) on 16 vCPUs (Intel Xeon), summing to 4.7 min.", "BoltzTraP2, band interpolation and Boltzmann transport (78 atoms, 6 bands, 50 irreducible k-points): 2 s on 4 vCPUs (AMD EPYC).", "Together these used 75 vCPU-minutes."]}}